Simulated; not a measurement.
{"formula": "Rh2Ge3Se3", "space_group": "R-3", "property": "point defect", "of": {"defect": "N on Se's site", "site": ["Se", "18f", 0.0509, 0.597, 0.5966]}, "method": {"name": "HSE06 supercell at one k-point, with the atoms held where r²SCAN left them after a search in PBEsol, and corrected for its size", "program": "VASP 6.6.1, with our DFT code for the band gap and the permittivities, and pydefect 0.10.1 for the correction"}, "notes": ["This method can miss carriers that trap themselves on low-spin Co in its oxides, so it may miss one on Rh here, and a shallow level may in truth be deep.", "Only the nearest neighbours are listed, so longer bonds may be left out.", "A shallow level's depth isn't the hybrid's own, since the model takes its mass and permittivity from the study in r²SCAN."], "caution": "Some of these results are doubtful; see the notes after them.", "structure": {"cell": {"a": 12.125, "c": 14.93}, "sites": [["Rh", "6c", 0, 0, 0.2469], ["Rh", "18f", 0.0011, 0.4973, 0.2491], ["Ge", "18f", 0.0106, 0.174, 0.8391], ["Ge", "18f", 0.0587, 0.6036, 0.106], ["Se", "18f", 0.0242, 0.1866, 0.3338], ["Se", "18f", 0.0509, 0.597, 0.5966]], "relaxed_in": "r²SCAN", "starting_structure": "a calculated one from the Materials Project"}, "values": {"host_band_gap_eV": 0.97, "stable_charges": [0, -1], "transition_levels": [{"charges": "0/-1", "above_valence_band_eV": 0.0, "below_conduction_band_eV": 0.97, "kind": "shallow acceptor"}]}, "ground_state": {"method": "r²SCAN", "program": "our DFT code", "energy_above_hull_meV_per_atom": 0, "magnetic_order": "none"}, "notes_on_the_results": {"notes": ["Charges from +1 to −1 were calculated, in a supercell of 64 atoms whose images lie 12.1 Å apart. There, at one mean-value k-point, away from Γ, VASP relaxed eleven defect structures with PBEsol, and then, with r²SCAN, the best at each charge that the defect held. A relaxation stops, often at its first step in the second functional, once it is predicted to gain under 4 meV more in the first or 8 meV in the second, and that gain is counted. One that runs out of steps may have up to 50 meV left. The size correction (after Kumagai and Oba) uses a static permittivity of 22. Of two sites it is on the one that is lowest at a charge of −1, by 0.03 eV in PBEsol. Its other charges were started only there, and on another site its levels may differ.", "VASP then ran HSE06 on two of the defect's structures and on the perfect cell, with the atoms held. Those are the states that were stable in r²SCAN or might become so, and the hybrid hasn't tested any other charge. The valence-band top is the perfect cell's highest level, moved by r²SCAN's step from its k-point to the true top, and the gap of 1.0 eV is HSE06's by our DFT code.", "As the Fermi level rises through the gap, the defect's charge goes from 0 to −1. (0/−1) is shallow: no deeper state of its hole was found, and a hydrogen-like model with a calculated band mass of 0.22 free-electron masses binds it by under 0.01 eV. No positive state was found to be stable in the gap.", "Counting from the valence-band top, the study from r²SCAN's energies, in the same gap, has (0/−1) shallow, under 0.01 eV from the valence-band top by a hydrogen-like model.", "At a charge of −1, it has 2 Ge at 2.00 to 2.08 Å and 2 Rh at 2.51 to 2.54 Å, where Se had 2 Rh at 2.52 Å and 2 Ge at 2.52 to 2.69 Å.", "In HSE06 some of the charge is in a band at a charge of 0, so that state is left out.", "These further numbers aren't settled. A state at a charge of 0 isn't counted, since some of the charge is in a band. If it is counted, then by HSE06's own states, at 0 and −1, (0/−1) lies 0.33 eV inside the valence band. The energy of so spread a hole depends on the cell. At its one k-point, the perfect crystal's highest filled level lies 0.62 eV below the valence-band top, and the hole gains up to 0.10 eV by exchange with itself.", "The remaining notes are on the crystal's structure and ground state.", "At its size, the gap in r²SCAN is typically 20 to 40% too narrow, by our tests, and can be under half the real one."], "on_the_method": {"known_error": "Only two deep acceptors' levels were checked, which were 0.06 and 0.13 eV deeper than measured."}}, "run_times": {"this_property": ["Our DFT code, r²SCAN single point (32 atoms, 3×3×3 k-mesh): 26 s on 4 vCPUs (AMD EPYC).", "Our DFT code, HSE06 single point with band energies (32 atoms, 32 k-points, bands at 1 k-point): 5.1 min on 32 vCPUs (AMD EPYC).", "Our DFT code, HSE06 single point (32 atoms, 32 k-points): 3.8 min on 32 vCPUs (AMD EPYC).", "Our DFT code, r²SCAN single point with band energies (32 atoms, 32 k-points, bands at 4 k-points): 14 s on 16 vCPUs (AMD EPYC).", "Our DFT code, r²SCAN DFPT Γ-point phonons, permittivity and Born charges with their ground state (32 atoms, 54 k-points, further k-points of its own for the field's response): 10 min on 16 vCPUs (AMD EPYC).", "pydefect, finite-size charge corrections, 11 runs: 2 to 3 s each on 4 vCPUs (AMD EPYC), summing to 25 s.", "Its runs, timed or not, include those on the perfect crystal, and the semilocal search for the defect's structures."]}}